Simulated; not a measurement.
{"formula": "SrLaGa3O7", "space_group": "Cmm2", "property": "point defect", "of": {"defect": "interstitial H"}, "method": {"name": "HSE06 supercell at one k-point, with the atoms held where r²SCAN left them after a search in PBEsol, and corrected for its size", "program": "VASP 6.6.1, with our DFT code for the band gap and the permittivities, and pydefect 0.10.1 for the correction", "known_error": "Hydrogen's levels were 0.09 eV from measured ones on average in eight semiconductors, though in wide gaps it came out deep where a shallow state is also seen."}, "notes": ["Charges from +1 to −1 were calculated, in a supercell of 48 atoms whose images lie 9.7 Å apart. There, at one mean-value k-point, away from Γ, VASP relaxed eleven defect structures with PBEsol, and then, with r²SCAN, the best at each charge that the defect held. A relaxation stops, often at its first step in the second functional, once it is predicted to gain under 4 meV more in the first or 8 meV in the second, and that gain is counted. One that runs out of steps may have up to 50 meV left. The size correction (after Kumagai and Oba) uses a static permittivity of 9.1 to 14.4 by axis.", "Only its likeliest places were calculated, so a lower one may have been missed. Only the nearest neighbours are listed, so longer bonds may be left out.", "The remaining notes are on the crystal's structure and ground state.", "The gap in r²SCAN is typically 20 to 30% too narrow, by our tests."], "caution": "Some of these results are doubtful; see the notes after them.", "structure": {"cell": {"a": 11.395, "b": 11.372, "c": 5.336}, "sites": [["Sr", "4e", 0, 0.1616, 0], ["La", "4d", 0.3364, 0, 0.0173], ["Ga", "4c", 0.25, 0.25, 0.51], ["Ga", "4d", 0.144, 0, 0.4751], ["Ga", "4e", 0, 0.3565, 0.5426], ["O", "2a", 0, 0, 0.3273], ["O", "2b", 0, 0.5, 0.7067], ["O", "4d", 0.1485, 0, 0.8119], ["O", "4e", 0, 0.3683, 0.205], ["O", "8f", 0.1264, 0.2918, 0.7114], ["O", "8f", 0.2158, 0.1241, 0.305]], "relaxed_in": "r²SCAN", "starting_structure": "a calculated one from the Alexandria database"}, "values": {"host_band_gap_eV": 5.04, "stable_charges": [1, -1], "transition_levels": [{"charges": "+1/-1", "above_valence_band_eV": 3.87, "below_conduction_band_eV": 1.17}]}, "ground_state": {"method": "r²SCAN", "program": "our DFT code", "energy_above_hull_meV_per_atom": 0, "magnetic_order": "none"}, "notes_on_the_results": {"notes": ["VASP then ran HSE06 on four of the defect's structures and on the perfect cell, with the atoms held. Those are the states that were stable in r²SCAN or might become so, and the hybrid hasn't tested any other charge. The valence-band top is the perfect cell's highest level, moved by r²SCAN's step from its k-point to the true top, and the gap of 5.0 eV is HSE06's by our DFT code.", "As the Fermi level rises through the gap, the defect's charge goes from +1 to −1. (+1/−1) lies 3.87 eV above the valence-band top and 1.17 eV below the conduction-band bottom. It takes more than one electron at once (negative U), and there the charge 0 lies 1.13 eV higher by a hydrogen-like estimate.", "Counting from the valence-band top, the study from r²SCAN's energies, in the same gap, has (+1/−1) at 3.69 eV.", "At a charge of +1, it has 1 O at 1.01 Å. At a charge of −1, it has 1 Ga at 1.71 Å and 1 Sr at 2.52 Å.", "HSE06 often makes so wide a gap too narrow, by a few tenths of an eV or, in the widest, by over 2 eV, so levels may lie further from one edge or both than is given, and one just inside the true gap may be missed."]}, "run_times": {"this_property": ["Our DFT code, r²SCAN single point (24 atoms, 24 k-points): 16 s on 4 vCPUs (AMD EPYC).", "Our DFT code, HSE06 single point with band energies (24 atoms, 16 k-points, bands at 1 k-point): 93 s on 16 vCPUs (AMD EPYC).", "Our DFT code, r²SCAN single point with band energies (24 atoms, 54 k-points, bands at 4 k-points): 26 s on 4 vCPUs (AMD EPYC).", "Our DFT code, r²SCAN DFPT Γ-point phonons, permittivity and Born charges with their ground state (24 atoms, 24 k-points, further k-points of its own for the field's response): 74 s on 16 vCPUs (AMD EPYC).", "pydefect, finite-size charge corrections, 18 runs: 2 to 3 s each on 4 vCPUs, summing to 41 s.", "Its runs, timed or not, include those on the perfect crystal, and the semilocal search for the defect's structures."]}}